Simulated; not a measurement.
{"series": "the Si 2p line of Si that is bonded to three O and one Mo at an interface, from that of the amorphous SiO₂ there, by the stack", "what_changes": "the stack, and the atom's own place and strain", "about": "These values are gathered from the members' own records, and the series may have further members that aren't given here. A pair of members is compared in the methods that have both. The methods disagree on it if two put it in opposite orders, each by more than any stated margin, and it's otherwise too close to tell if one is within that margin. Signs are counted likewise. A percentage is null where the mean size is within the margin. Agreement between methods doesn't show that they're right.", "quantities": [{"quantity": "its shift, in eV", "methods_and_checks": ["XPS binding energies by ΔSCF in VASP 6.6.1, with plane waves to 420 eV and PAW potentials, in the meta-GGA r²SCAN, the meta-GGA LAK and the GGA PBEsol, each self-consistent. A binding energy is the total energy with one core electron taken from one atom, less the ground state's, with the atoms held. The valence electrons relax about the hole. The hole is spherical and has no spin, and the other core electrons are frozen, so there are no multiplets, spin–orbit splittings, satellites or widths. The structures were relaxed beforehand in our DFT code's r²SCAN. The runs have the one k-point (¼, ¼, 0), 0.2 eV of Gaussian smearing and no spin. The electron goes to the Fermi level, so the cell stays neutral. The hole's periodic images are removed by this study's own model of a Gaussian charge between grounded plates, with the oxide's calculated optical permittivity. The metal's electrons screen the hole, partly on its own atom, whose gain is counted in the bands within about 1 eV of the Fermi level. Holes are made only in the metal and within about 5.5 Å of it, since in so small a cell a further one and its images can pull the oxide's conduction band down to the Fermi level. Each binding energy is calculated as a difference from the same line in a gas, and put on an absolute scale by the measured Si 2p at 107.3 eV in SiH₄ (as given in Ozaki, arXiv:1607.05544, 2016). A shift uses no measured value. Against measurements, this study's HSE06 values (r²SCAN's at metals) were off on average by 0.32 eV (28.4%) in 55 shifts of atoms at interfaces or defects (with the right sign in 50 of the 51 of 0.3 eV or more), 0.33 eV (12.1%) in 16 shifts between layers (with the right sign in 16 of the 16 of 0.3 eV or more) and 0.42 eV (42% of a typical shift of 1 eV) in 38 lines counted from another element's or from a metal's Fermi level. Our marks are 25% with nine right signs in ten for each of the first two groups, and 0.5 eV for the third. By those, the first misses. Without GeO₂'s values, whose miss led us to change Ge's PAW file, the first group was 0.29 eV (26.6%) off, and the first misses. 49 more measured values have no calculated one. A measured peak's assignment to a bonding is itself often inferred, and some were measured on another shell, as Ga's and Ge's 3d. Of the shifts in the first two groups, Si's 36 were 0.20 eV (10.8%) off. As a test of the frozen core, HSE06's shifts between gas molecules were set against all-electron ΔSCF in PySCF: Si 2p was, on average over 5 shifts, 0.26 eV (12%) too large. Each value is one atom's, in one small model, and atoms of one bonding differ by a few tenths of an eV in a glass. The core is frozen but for the hole."], "members": [{"member": "Si137 in a stack of amorphous SiO₂ between Mo(110) electrodes with 1.8 more O per nm², 2.3 Å into the amorphous SiO₂ from the electrode's outer plane at interface 2", "note": "At a gate the oxide's mean line has the screening of up to three holes, which the metal screens unevenly, so it's uncertain by a few tenths of an eV."}, {"member": "Si161 in a stack of amorphous SiO₂ between Mo(110) electrodes with 1.8 more O per nm², 2.1 Å into the amorphous SiO₂ from the electrode's outer plane at interface 1", "note": "At a gate the oxide's mean line has the screening of up to three holes, which the metal screens unevenly, so it's uncertain by a few tenths of an eV.", "r²SCAN": -2.12, "LAK": -2.22, "PBEsol": -1.9}]}]}